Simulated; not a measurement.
{"formula": "Mg3AsP", "space_group": "P2_1/m", "property": "Bader charges", "method": {"name": "r²SCAN+rVV10, with Bader's analysis of the density", "program": "our DFT code", "known_error": "In our tests on over 100 crystals, our DFT code's and VASP's mean charges of an element differed by 0.01 e in the median, and by about 0.3 e at most, in perchlorates, where our DFT code's match a calculation with all the electrons."}, "notes": ["A Bader charge is not an oxidation state: in a salt it's usually smaller, and in an alloy it also counts how the atoms share the space.", "Our own script averages the atoms' charges, and gives any maximum of the density on a bond between two like atoms of a non-metal or metalloid to those atoms.", "The remaining notes are on the crystal's structure and ground state.", "The gap in r²SCAN+rVV10 is typically 20 to 30% too narrow, by our tests."], "values": {"mean_charges_e": {"Mg": 1.61, "As": -2.46, "P": -2.37}, "mean_basin_volumes_Å3": {"Mg": 7.0, "As": 48.9, "P": 50.0}}, "structure": {"cell": {"a": 6.313, "b": 4.319, "c": 8.962, "beta": 93.84}, "sites": [["Mg", "2e", 0.0168, 0.25, 0.127], ["Mg", "2e", 0.5257, 0.25, 0.1559], ["Mg", "2e", 0.974, 0.25, 0.6229], ["As", "2e", 0.7332, 0.25, 0.8881], ["P", "2e", 0.8164, 0.25, 0.3544]], "relaxed_in": "r²SCAN+rVV10", "starting_structure": "a calculated one from the Alexandria database"}, "ground_state": {"method": "r²SCAN+rVV10", "program": "our DFT code", "energy_above_hull_meV_per_atom": 100, "magnetic_order": "none"}, "run_times": {"this_property": ["Our DFT code, r²SCAN+rVV10 single point with Bader charges (10 atoms, 180 k-points): 8 s on 16 vCPUs (AMD EPYC)."]}}